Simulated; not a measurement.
{"formula": "TeO3", "space_group": "C2/m", "property": "Seebeck coefficient against doping and temperature", "of": {"carriers": "holes"}, "method": {"name": "Boltzmann equation at a constant relaxation time, on HSE06's bands with spin–orbit coupling", "program": "The DFT code and BoltzTraP2 26.3.1", "known_error": "In our only tests with gaps over 1 eV in r²SCAN, on three oxides and TiCoSb, whose gaps reach 2.2 eV, it fell short of all 14 measured coefficients, typically by a third. Our tests had bands that were fitted to HSE06's levels at fewer k-points."}, "notes": ["Each mass is that of one parabolic band with as many holes and the same conductivity or Seebeck coefficient.", "The values without an axis are for grains of all orientations side by side. In so low a symmetry the axes are the conductivity's principal ones, which are found anew at each doping and temperature.", "While one sign of carrier conducts, the coefficient depends on how the relaxation time changes with energy, and not on its length. The second set of values has scattering in proportion to the density of states, which in doped crystals missed measurements by more, nearly always falling short, and sometimes had the wrong sign.", "Doping only moves the Fermi level in the static crystal's bands, which is crude at 10²¹ per cm³. Phonon drag and polarons are left out, and whether the crystal can be so doped or so heated isn't calculated.", "The remaining notes are on the crystal's structure and ground state.", "The gap in r²SCAN+rVV10 is typically 20 to 30% too narrow, by our tests."], "caution": "Some of these results are doubtful; see the notes after them.", "structure": {"cell": {"a": 5.166, "b": 8.939, "c": 4.975, "beta": 109.62}, "sites": [["Te", "4g", 0, 0.1664, 0], ["O", "4i", 0.1961, 0, 0.2314], ["O", "8j", 0.2375, 0.1885, 0.7707]], "relaxed_in": "r²SCAN+rVV10", "starting_structure": "a calculated one from the Alexandria database"}, "values": {"net_doping_per_cm3": [1e+18, 1e+19, 1e+20, 1e+21], "seebeck_coefficient_microvolt_per_K": {"300 K": [743, 544, 349, 173], "600 K": [842, 644, 446, 252], "900 K": [887, 689, 490, 294]}, "seebeck_coefficient_with_scattering_by_density_of_states_microvolt_per_K": {"300 K": [664, 466, 270, 91], "600 K": [775, 577, 379, 191], "900 K": [837, 638, 440, 247]}, "seebeck_coefficient_by_axis_microvolt_per_K": {"best conducting": {"300 K": [730, 532, 336, 160], "600 K": [832, 633, 435, 243], "900 K": [878, 679, 481, 285]}, "second": {"300 K": [734, 536, 340, 161], "600 K": [834, 635, 438, 283], "900 K": [906, 708, 510, 311]}, "third": {"300 K": [814, 616, 419, 232], "600 K": [878, 680, 481, 245], "900 K": [888, 690, 491, 296]}}, "conductivity_over_relaxation_time_1e18_per_ohm_m_s": {"300 K": [0.0082, 0.082, 0.81, 7.1], "600 K": [0.0053, 0.053, 0.53, 5.0], "900 K": [0.0041, 0.041, 0.41, 3.9]}, "conductivity_over_relaxation_time_by_axis_1e18_per_ohm_m_s": {"best conducting": {"300 K": [0.015, 0.15, 1.5, 12], "600 K": [0.0089, 0.089, 0.88, 8.1], "900 K": [0.0065, 0.065, 0.65, 6.2]}, "second": {"300 K": [0.006, 0.06, 0.59, 5.0], "600 K": [0.0036, 0.036, 0.36, 3.4], "900 K": [0.003, 0.03, 0.3, 3.0]}, "third": {"300 K": [0.0034, 0.034, 0.35, 3.7], "600 K": [0.0034, 0.034, 0.34, 3.3], "900 K": [0.0027, 0.027, 0.27, 2.6]}}, "fermi_level_below_the_valence_band_top_eV": {"300 K": [-0.16, -0.1, -0.04, 0.03], "600 K": [-0.39, -0.27, -0.15, -0.03], "900 K": [-0.64, -0.46, -0.28, -0.1]}, "conductivity_mass_in_electron_masses": {"300 K": [3.4, 3.4, 3.5, 4.0], "600 K": [5.3, 5.3, 5.4, 5.7], "900 K": [6.9, 6.9, 6.9, 7.2]}, "seebeck_mass_in_electron_masses": {"300 K": [6.9, 6.9, 7.0, 7.5], "600 K": [7.4, 7.4, 7.4, 7.5], "900 K": [7.0, 7.0, 7.0, 7.0]}, "highest_power_factor_over_relaxation_time_1e10_W_per_m_K2_s": {"300 K": 21, "600 K": 32, "900 K": 34}, "doping_at_that_power_factor_per_cm3": {"300 K": 1e+21, "600 K": 1e+21, "900 K": 1e+21}, "seebeck_coefficient_at_that_power_factor_microvolt_per_K": {"300 K": 173, "600 K": 252, "900 K": 294}, "gap_of_these_bands_eV": 3.93}, "ground_state": {"method": "r²SCAN+rVV10", "program": "dft", "energy_above_hull_meV_per_atom": 72, "magnetic_order": "none"}, "notes_on_the_results": {"notes": ["HSE06's levels were calculated at every k-point. A rough fit to them, from r²SCAN's bands, served only to choose the first of those k-points.", "The bands have a gap of 3.93 eV, against a gap of 2.86 eV in r²SCAN with spin–orbit coupling.", "Within 0.3 eV of their top, the valence bands have maxima at a point near k = (0.29, 1, −0.31) (2 valleys), at a point near k = (0.4, 0.64, 0.11) (2 valleys, 0.07 eV lower), at a point near k = (0.52, 0, 0.3) (2 valleys, 0.14 eV lower), at a point near k = (0, 0.6, 0) (2 valleys, 0.21 eV lower) and further off at other points. Here k is in the reciprocal axes of the conventional cell. Valleys with a barrier of under 15 meV between them count as one. Where two bands cross, the interpolation can make the crossing look like a valley.", "The sums count the calculated bands' states within 1.2 eV of the band edges, with BoltzTraP2's limit on the Fermi function's argument (fd._FD_XMAX) set to 60. For the second set, our script finds the mean squared velocity at each energy in bins of 0.005 meV, on up to eight randomly shifted k-meshes.", "BoltzTraP2 interpolated the bands from 249 k-points that symmetry leaves distinct, and misses further points near the edges by about 2 meV. As a check, the sums were repeated with those further points in the interpolation, with other random shifts. That changes the given tables of Seebeck coefficients and conductivities by 2% or less, with a coefficient's size taken as at least 86 μV/K and at most 500.", "The highest power factor is sought among the dopings of 10¹⁷ to 10²¹ per cm³ that give the coefficient the carriers' own sign, and leave the Fermi level within 0.5 eV of the gap. At 300, 600 and 900 K it is still rising at one of those limits.", "The remaining notes are on the crystal's structure and ground state.", "The crystal lies 72 meV per atom above another structure of this formula, a measured one (COD 7035629) in space group R-3c, whose strongest bonds, judged by their lengths, form a three-dimensional network."]}, "run_times": {"this_property": ["r²SCAN single point, 2 runs (8 atoms): 7 s (100 k-points) and 12 s (392 k-points) on 4 vCPUs (AMD EPYC).", "r²SCAN single point with band energies, 3 runs (8 atoms, 100 k-points): from 5 s (bands at 15 k-points) to 10 s (bands at 187 k-points) on 4 vCPUs (AMD EPYC), summing to 20 s.", "r²SCAN+SOC single point with band energies, 5 runs (8 atoms, 100 k-points): from 6 s (bands at 22 k-points) to 13 s (bands at 116 k-points) on 16 vCPUs (AMD EPYC), summing to 49 s.", "Gaussian-process model of a hybrid's correction to the bands, 4 runs: 2 to 3 s each on 4 vCPUs (AMD EPYC), summing to 10 s.", "HSE06+SOC single point with band energies, 3 runs (8 atoms, 60 k-points, light settings): from 41 s to 43 s (both of those: bands at 18 k-points) on 16 vCPUs (AMD EPYC), summing to 2.1 min.", "HSE06+SOC single point with band energies, 4 runs (8 atoms, 60 k-points, light settings): from 66 s (bands at 14 k-points) to 6.8 min (bands at 141 k-points) on 16 vCPUs (Intel Xeon), summing to 14 min.", "BoltzTraP2, band interpolation and Boltzmann transport, 2 runs (8 atoms, 9 bands): 25 s (289 irreducible k-points) and 31 s (249 irreducible k-points) on 4 vCPUs (AMD EPYC).", "BoltzTraP2, band interpolation and search for valleys (8 atoms, 9 bands, 249 irreducible k-points): 9 s on 4 vCPUs (AMD EPYC).", "Together these used 4.6 vCPU-hours."]}}